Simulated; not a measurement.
{"formula": "Cu3Ag", "space_group": "P4/mmm", "property": "plasma frequency and Fermi velocity", "method": {"name": "r²SCAN", "program": "The DFT code and BoltzTraP2 26.3.1", "known_error": "In our tests on 28 metals, its plasma frequencies missed the measured ones by 13% in the median and were mostly too high, most of all in the magnets Fe and FeSn, at 1.7 and 2.6 times the measured."}, "notes": ["BoltzTraP2 interpolated the bands from 497 irreducible k-points. The sums over the Fermi surface are at 300 K, without spin–orbit coupling. The plasma frequency is Drude's, unscreened. All electrons are taken to have one mean free path λ, which isn't calculated. Correlations that make electrons heavier are left out."], "caution": "The crystal's structure or ground state is in some doubt; see the notes after the results.", "structure": {"cell": {"a": 2.725, "c": 13.942}, "sites": [["Cu", "1a", 0, 0, 0], ["Cu", "1b", 0, 0, 0.5], ["Cu", "2g", 0, 0, 0.2248], ["Cu", "2h", 0.5, 0.5, 0.1124], ["Ag", "2h", 0.5, 0.5, 0.3627]], "relaxed_in": "r²SCAN", "starting_structure": "a calculated one from the Open Quantum Materials Database"}, "values": {"plasma_frequency_eV": 8.32, "rms_fermi_velocity_1e5_m_per_s": 11.1, "resistivity_times_mean_free_path_1e-16_ohm_m2": 8.16, "lowest_plasma_frequency_eV": 8.08, "highest_plasma_frequency_eV": 8.78, "resistivity_times_mean_free_path_along_best_axis_1e-16_ohm_m2": 8.07, "resistivity_times_mean_free_path_along_worst_axis_1e-16_ohm_m2": 8.2}, "ground_state": {"method": "r²SCAN", "program": "dft", "energy_above_hull_meV_per_atom": 80, "magnetic_order": "none"}, "notes_on_the_results": {"notes": ["The plasma frequency is 8.08 eV in the ab plane and 8.78 along c, with a root mean square of 8.32. On their own k-mesh, these sums have 0.28 states per eV and atom at the Fermi level.", "The resistivity times λ is 8.20 × 10⁻¹⁶ Ω m² in the ab plane and 8.07 along c, with a harmonic mean of 8.16.", "The remaining notes are on the crystal's structure and ground state.", "Another structure of this formula, one from OQMD in space group P4/nmm, lies 22 meV per atom below the crystal."]}, "run_times": {"this_property": ["r²SCAN single point with band energies, 2 runs (8 atoms, 392 k-points): 13 s (bands at 84 k-points) and 19 s (bands at 200 k-points) on 4 vCPUs (AMD EPYC).", "r²SCAN single point with band energies, 3 runs (8 atoms, 392 k-points): from 11 s (bands at 320 k-points) to 17 s (bands at 497 k-points) on 16 vCPUs (AMD EPYC), summing to 40 s.", "BoltzTraP2, band interpolation and Boltzmann transport, 3 runs (8 atoms, 8 bands): from 15 s (84 irreducible k-points) to 17 s (497 irreducible k-points) on 4 vCPUs (Intel Xeon), summing to 49 s.", "Together these used 16 vCPU-minutes."]}}